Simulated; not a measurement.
{"formula": "CsNaH2", "space_group": "P4/nmm", "property": "refractive index and optical absorption", "method": {"name": "r²SCAN by independent particles, moved to HSE06's gap, without excitons, local fields, phonons or spin–orbit coupling", "program": "dft", "known_error": "In our tests on 54 crystals with direct gaps over 1.2 eV, it missed the refractive index measured below the gap by 3% on average, while Abbe numbers were about a quarter too high, and absorption near the edge was often only half the measured."}, "notes": ["The onsets share the error of HSE06's gap. In our tests on 150 semiconductors to which it gave 1 to 4 eV, HSE06 missed the measured gap by 0.3 eV on average, and was up to about 1 eV too narrow in ionic ones.", "Coordinates of k are in the reciprocal axes of the conventional cell.", "The remaining notes are on the crystal's structure and ground state.", "The gap in r²SCAN is typically 20 to 30% too narrow, by our tests."], "structure": {"origin_choice": 2, "cell": {"a": 4.501, "c": 8.905}, "sites": [["Cs", "2c", 0.25, 0.25, 0.3181], ["Na", "2c", 0.25, 0.25, 0.9196], ["H", "2a", 0.75, 0.25, 0], ["H", "2c", 0.25, 0.25, 0.6669]], "relaxed_in": "r²SCAN", "starting_structure": "a calculated one, made by putting other elements into a structure from the Materials Project or the Crystallography Open Database and relaxing it with the learned potential PET-OMat"}, "values": {"refractive_index_at_long_wavelengths": 1.69, "electronic_permittivity": 2.84, "refractive_index_at_589_nm": 1.74, "refractive_index_at_589_nm_by_polarisation": {"across c": 1.73, "along c": 1.75}, "birefringence_at_long_wavelengths": 0.014, "birefringence_at_589_nm": 0.018, "abbe_number": 18, "onset_of_direct_absorption_at_1_per_μm_eV": 4.06, "onset_above_band_gap_eV": 0.37, "onset_of_direct_absorption_at_10_per_μm_eV": 4.54, "direct_absorption_at_589_nm_per_μm": 0, "efficiency_of_an_ideal_solar_cell_0.5_μm_thick_by_direct_absorption_percent": 0.0}, "ground_state": {"method": "r²SCAN", "program": "dft", "energy_above_hull_meV_per_atom": 2, "magnetic_order": "none"}, "notes_on_the_results": {"notes": ["Every transition is moved up by 0.56 eV, which makes the least direct gap 4.05 eV, as in HSE06. The band gap in HSE06 is 3.69 eV, and without phonons nothing is absorbed between the two.", "The transition across r²SCAN's least direct gap, at a point near k = (0.48, 0, 0), is allowed: its Kane energy 2|p|²/m is 1.46 eV, as a mean over polarisations (1.5 across c and 1.4 along c). That is summed over the 2 transitions within about 0.03 eV of the lowest. Another strong transition lies only 0.05 eV higher, and isn't counted.", "The polarisations' onsets lie close together: their spread, from where one reaches 1 per μm to where all do, is 0.01 eV.", "Up to 11 eV, the mean ε₂, smoothed by 0.1 eV, has peaks of 2.9 at 5.3 eV, 5.6 at 6.6 eV and 0.86 at 10.6 eV."]}, "run_times": {"this_property": ["HSE06 single point with band energies (8 atoms, 32 k-points, bands at 2 k-points): 8 s on 16 vCPUs (AMD EPYC).", "r²SCAN single point with independent-particle optics (8 atoms, 100 k-points, 50-point k-mesh for the optics, 55 bands, k·p interpolation between the k-points): 22 s on 4 vCPUs (AMD EPYC).", "r²SCAN single point with independent-particle optics (8 atoms, 100 k-points, 1 k-point for the optics, 16 empty bands): 6 s on 4 vCPUs (AMD EPYC).", "Together these used 4.0 vCPU-minutes."]}}